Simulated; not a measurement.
{"formula": "Cr2(PO4)I", "space_group": "P2_1/c", "property": "band gap", "method": {"name": "HSE06, without phonons or spin–orbit coupling, but for the values that name the coupling", "program": "dft", "known_error": "In our tests on 44 magnetic insulators of 3d metals, HSE06 missed the measured gap, mostly an edge of absorption, by 0.7 eV on average, and was usually too wide."}, "notes": ["Whether the gap is direct is judged in the zone of the magnetic cell, which is twice as large as the crystal's primitive cell and folds its bands.", "Excitations within a partly filled d shell can absorb light far below this gap.", "That is with the moments along c, and is only an estimate, since a magnet's band edges may be other states in the two methods.", "The remaining notes are on the crystal's structure and ground state.", "r²SCAN+U can choose the wrong magnetic order, or give one to a crystal that really has none."], "values": {"band_gap_eV": 3.13, "gap_type": "indirect, but nearly direct", "least_direct_gap_eV": 3.15, "band_gap_with_spin_orbit_eV": 3.09, "sizes_of_the_largest_moments_within_atomic_spheres_μB": {"Cr": 3.12}}, "structure": {"cell": {"a": 6.418, "b": 6.333, "c": 12.581, "beta": 104.83}, "sites": [["Cr", "4e", 0.0399, 0.1494, 0.1014], ["Cr", "4e", 0.4094, 0.5088, 0.1063], ["P", "4e", 0.0737, 0.1306, 0.3771], ["O", "4e", 0.0347, 0.1647, 0.9375], ["O", "4e", 0.055, 0.1713, 0.2587], ["O", "4e", 0.0977, 0.0332, 0.6077], ["O", "4e", 0.3001, 0.0376, 0.4362], ["I", "4e", 0.5026, 0.0289, 0.1599]], "relaxed_in": "r²SCAN+U (U = 1 eV on Cr)", "starting_structure": "a calculated one from the Materials Project"}, "ground_state": {"method": "r²SCAN+U", "program": "dft", "energy_above_hull_meV_per_atom": 24, "band_gap_eV": 1.66, "band_gap_with_spin_orbit_eV": 1.62, "magnetic_order": "antiferromagnetic"}, "notes_on_the_results": {"notes": ["The gap with spin–orbit coupling is HSE06's, less the 0.04 eV that the coupling takes from the gap in r²SCAN+U on this structure."]}, "run_times": {"this_property": ["HSE06 single point with band energies (64 atoms, 6 k-points, bands at 3 k-points, spin-polarised): 2.1 min on 32 vCPUs (AMD EPYC)."]}}